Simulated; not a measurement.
{"formula": "WFeIr2", "space_group": "Pmmm", "property": "relaxed structure and formation energy", "method": {"name": "r²SCAN", "program": "dft", "known_error": "On magnetic metals in our tests, it missed measured formation enthalpies by 0.08 eV per atom and volumes by 2% on average. Its competing phases and elements may have used any of our builds. Put on one zero, their energies agreed within 0.13 meV per atom in nine of ten, but about one magnetic run in fifty ended in another state."}, "notes": ["A learned potential took the relaxation's first steps, and DFT finished it. No distortion of lower symmetry was looked for, except any that an order of spins or orbitals brings, so the crystal may be unstable against one.", "The values with spin–orbit coupling rest on a further run, with no atom moved and the spins started along c. All the others leave it out.", "The hull is built from a list of measured and predicted phases of these elements, in the same method. Most of those were relaxed by a learned potential and then loosely by DFT, which in a few left the potential's cell as it was.", "In our tests the cohesive energies of 22 transition metals missed by 0.4 eV per atom on average, and a compound carries its elements' errors in proportion.", "The states at the Fermi level are averaged over about 0.1 eV.", "The formation energy is relative to bcc W, ferromagnetic bcc Fe and fcc Ir.", "Our list of phases has no other structure of this formula, so none was compared.", "r²SCAN puts the magnetic metals Cr, Fe and Co too low in energy beside many of their compounds, so one that has been made can seem unstable, most of all where that element is among its competing phases. In our tests, the formation energies of CoSb, Co₂P, Zr₂Co, HfCo₂, FeGe, FeSi and Cr₃Si lay about 0.1 to 0.2 eV per atom above measured ones, but those of Pt's alloys with Cr or Fe (CrPt₃, FePt, FePt₃ and Fe₃Pt) lay about as far below.", "r²SCAN can give a metal moments that are too large, or that the real one lacks, and can choose the wrong order."], "values": {"formation_energy_eV_per_atom": -0.233, "energy_above_hull_meV_per_atom": 55, "cohesive_energy_eV_per_atom": 6.95, "band_gap_eV": 0.0, "states_at_fermi_level_per_eV_per_atom": 0.58, "unenhanced_sommerfeld_coefficient_mJ_per_K2_per_mol_of_atoms": 1.37, "density_g_per_cm3": 18.37, "volume_Å3_per_atom": 14.1, "magnetic_order": "ferromagnetic", "kind_of_order_is_decided_in_this_method": true, "net_moment_μB_per_formula_unit": 2.84, "formation_energy_with_spin_orbit_eV_per_atom": -0.225, "band_gap_with_spin_orbit_eV": 0.0, "states_at_fermi_level_with_spin_orbit_per_eV_per_atom": 0.61, "dimensions_of_bonding": 3, "is_polar": false, "nearest_neighbours_Å": {"Ir–Ir": 2.66, "Fe–Ir": 2.68, "W–Ir": 2.72}, "neighbours": {"W": "8 Ir at 2.72 Å, 2 Fe at 2.74 Å and 2 W at 2.75 Å [cuboctahedron]", "Fe": "8 Ir at 2.68 Å, 2 W at 2.74 Å and 2 Fe at 2.75 Å [cuboctahedron]", "Ir": "4 Ir (1 at 2.66, 2 at 2.75 and 1 at 2.81 Å), 4 Fe at 2.68 Å and 4 W at 2.72 Å [cuboctahedron]"}, "lowest_mixture_of_other_formulas": [{"formula": "WIr2", "space_group": "Pnma", "share_of_atoms": 0.5, "formation_energy_eV_per_atom": -0.367, "structure_is_from": "Alexandria"}, {"formula": "Fe3Ir", "space_group": "P4/mmm", "share_of_atoms": 0.333, "formation_energy_eV_per_atom": -0.164, "structure_is_by_analogy": true}, {"formula": "WIr", "space_group": "Pmma", "share_of_atoms": 0.167, "formation_energy_eV_per_atom": -0.301, "structure_is_from": "the Materials Project"}], "energy_above_that_mixture_meV_per_atom": 55}, "structure": {"cell": {"a": 2.753, "b": 3.744, "c": 5.473}, "sites": [["W", "1a", 0, 0, 0], ["Fe", "1c", 0, 0, 0.5], ["Ir", "2t", 0.5, 0.5, 0.2568]], "relaxed_in": "r²SCAN", "before_relaxation": {"source": "a calculated one from the Alexandria database", "space_group": "Pmmm", "cell": {"a": 2.765, "b": 3.771, "c": 5.493}, "sites": [["W", "1a", 0, 0, 0], ["Fe", "1c", 0, 0, 0.5], ["Ir", "2t", 0.5, 0.5, 0.2581]]}}, "run_times": {"relaxation_and_ground_state": ["The learned potential PET-OMat, first guess at the structure, which DFT may not use (4 atoms): 11 s on 4 vCPUs (AMD EPYC).", "r²SCAN single point, 15 runs: from 9 s (4 atoms, 144 k-points, spin-polarised) to 23 s (4 atoms, 672 k-points, spin-polarised, light settings) on 4 vCPUs (Intel Xeon), summing to 3.8 min.", "r²SCAN single point, 4 runs (spin-polarised): from 8 s (16 atoms, 140 k-points, light settings) to 55 s (16 atoms, 936 k-points) on 16 vCPUs, summing to 1.9 min.", "r²SCAN relaxation, 7 runs (spin-polarised): from 6 s (4 atoms, 630 k-points, 6 steps) to 33 s (8 atoms, 1,872 k-points, 4 steps) on 16 vCPUs, summing to 2.6 min.", "r²SCAN single point with band energies (4 atoms, 3,744 k-points, bands at 597 k-points, spin-polarised): 12 s on 16 vCPUs (AMD EPYC).", "r²SCAN single point with density of states (4 atoms, 2,592 k-points, spin-polarised): 16 s on 16 vCPUs (Intel Xeon).", "r²SCAN+SOC single point with density of states (4 atoms, 2,592 k-points): 19 s on 16 vCPUs (AMD EPYC).", "Together these used 1.7 vCPU-hours."]}}